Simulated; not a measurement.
{"series": "Si on O's site in different crystals, at a charge of +4, as a scatterer of heat", "what_changes": "the host, in order of its own conductivity", "about": "These values are gathered from the members' own records, and the series may have further members that aren't given here. A pair of members is compared in the methods that have both. The methods disagree on it if two put it in opposite orders, each by more than any stated margin, and it's otherwise too close to tell if one is within that margin. Signs are counted likewise. A percentage is null where the mean size is within the margin. Agreement between methods doesn't show that they're right.", "quantities": [{"quantity": "the thermal resistivity that 1e20 defects per cm³ add at 300 K, in m K/kW", "methods_and_checks": ["Each value is from VASP's force constants in that method, our T-matrix for one defect, and phono3py's Boltzmann equation, with our own sum over the three lowest branches. HSE06 and PBEsol take part of their force constants from r²SCAN, so the three aren't independent. Scattering by free carriers is left out, and for dopants that give them the measured added resistivity is typically four times r²SCAN's. For other impurities r²SCAN's is typically off by a factor of 1.6, either way. Both missed our pass mark of 1.5. Defects nearly always lower the conductivity, so the tally of signs says little here."], "members": [{"member": "In2O3", "note": "In r²SCAN the guest has moved 2.7 Å off the site of the O that it replaces, so it isn't a plain substitution, and is more like an interstitial beside a vacancy.", "r²SCAN": 91.7, "HSE06": 87.9, "PBEsol": 99.1}, {"member": "ordered InGaZnO4", "note": "It's rough in r²SCAN and PBEsol, for a reason that its own record gives. It's at 3a (0, 0, 0.9232). In r²SCAN the guest has moved 3.1 Å off the site of the O that it replaces, so it isn't a plain substitution, and is more like an interstitial beside a vacancy.", "r²SCAN": 43.0, "PBEsol": 44.2}, {"member": "Al2O3", "note": "In r²SCAN the guest has moved 1.2 Å off the site of the O that it replaces, so it isn't a plain substitution, and is more like an interstitial beside a vacancy.", "r²SCAN": 15.7, "HSE06": 16.2, "PBEsol": 17.3}], "agreement": {"all methods": {"on_each_member's_sign": {"agree": 3, "disagree": 0}, "on_each_pair's_order": {"agree": 3, "disagree": 0}}, "PBEsol against r²SCAN": {"on_each_member's_sign": {"agree": 3, "disagree": 0}, "on_each_pair's_order": {"agree": 3, "disagree": 0}, "mean_difference": 3.4, "mean_absolute_difference_as_percent_of_the_mean_size": 6.8, "mean_absolute_difference_in_changes_between_members_as_percent_of_their_mean_size": 8.2}, "HSE06 against r²SCAN": {"on_each_member's_sign": {"agree": 2, "disagree": 0}, "on_each_pair's_order": {"agree": 1, "disagree": 0}, "mean_difference": -1.65, "mean_absolute_difference_as_percent_of_the_mean_size": 4.0, "mean_absolute_difference_in_changes_between_members_as_percent_of_their_mean_size": 5.7}}}, {"quantity": "the fall in the conductivity, as a mean over directions, at 300 K with 1e20 defects per cm³, in per cent", "methods_and_checks": ["Each value is from VASP's force constants in that method, our T-matrix for one defect, and phono3py's Boltzmann equation, with our own sum over the three lowest branches. HSE06 and PBEsol take part of their force constants from r²SCAN, so the three aren't independent. Scattering by free carriers is left out, and for dopants that give them the measured added resistivity is typically four times r²SCAN's. For other impurities r²SCAN's is typically off by a factor of 1.6, either way. Both missed our pass mark of 1.5. Defects nearly always lower the conductivity, so the tally of signs says little here."], "members": [{"member": "In2O3", "note": "In r²SCAN the guest has moved 2.7 Å off the site of the O that it replaces, so it isn't a plain substitution, and is more like an interstitial beside a vacancy.", "r²SCAN": 54.1, "HSE06": 51.9, "PBEsol": 54.7}, {"member": "ordered InGaZnO4", "note": "It's rough in r²SCAN and PBEsol, for a reason that its own record gives. It's at 3a (0, 0, 0.9232). In r²SCAN the guest has moved 3.1 Å off the site of the O that it replaces, so it isn't a plain substitution, and is more like an interstitial beside a vacancy.", "r²SCAN": 51.4, "PBEsol": 50.8}, {"member": "Al2O3", "note": "In r²SCAN the guest has moved 1.2 Å off the site of the O that it replaces, so it isn't a plain substitution, and is more like an interstitial beside a vacancy.", "r²SCAN": 37.9, "HSE06": 37.3, "PBEsol": 38.3}], "agreement": {"margin": 1.0, "all methods": {"on_each_member's_sign": {"agree": 3, "disagree": 0}, "on_each_pair's_order": {"agree": 3, "disagree": 0}}, "PBEsol against r²SCAN": {"on_each_member's_sign": {"agree": 3, "disagree": 0}, "on_each_pair's_order": {"agree": 3, "disagree": 0}, "mean_difference": 0.133, "mean_absolute_difference_as_percent_of_the_mean_size": 1.1, "mean_absolute_difference_in_changes_between_members_as_percent_of_their_mean_size": 7.4}, "HSE06 against r²SCAN": {"on_each_member's_sign": {"agree": 2, "disagree": 0}, "on_each_pair's_order": {"agree": 1, "disagree": 0}, "mean_difference": -1.4, "mean_absolute_difference_as_percent_of_the_mean_size": 3.0, "mean_absolute_difference_in_changes_between_members_as_percent_of_their_mean_size": 9.9}}}, {"quantity": "the guest's mean stiffness against being moved alone, as a change in per cent from that of the atom that it replaces", "methods_and_checks": ["Each value is from VASP's force constants in that method, our T-matrix for one defect, and phono3py's Boltzmann equation, with our own sum over the three lowest branches. HSE06 and PBEsol take part of their force constants from r²SCAN, so the three aren't independent. Scattering by free carriers is left out, and for dopants that give them the measured added resistivity is typically four times r²SCAN's. For other impurities r²SCAN's is typically off by a factor of 1.6, either way. Both missed our pass mark of 1.5."], "members": [{"member": "In2O3", "note": "In r²SCAN the guest has moved 2.7 Å off the site of the O that it replaces, so it isn't a plain substitution, and is more like an interstitial beside a vacancy.", "r²SCAN": 281.0, "HSE06": 284.0, "PBEsol": 274.0}, {"member": "ordered InGaZnO4", "note": "It's rough in r²SCAN and PBEsol, for a reason that its own record gives. It's at 3a (0, 0, 0.9232). In r²SCAN the guest has moved 3.1 Å off the site of the O that it replaces, so it isn't a plain substitution, and is more like an interstitial beside a vacancy.", "r²SCAN": 248.0, "PBEsol": 236.0}, {"member": "Al2O3", "note": "In r²SCAN the guest has moved 1.2 Å off the site of the O that it replaces, so it isn't a plain substitution, and is more like an interstitial beside a vacancy.", "r²SCAN": 32.0, "HSE06": 35.0, "PBEsol": 31.0}], "agreement": {"margin": 2.0, "all methods": {"on_each_member's_sign": {"agree": 3, "disagree": 0}, "on_each_pair's_order": {"agree": 3, "disagree": 0}}, "PBEsol against r²SCAN": {"on_each_member's_sign": {"agree": 3, "disagree": 0}, "on_each_pair's_order": {"agree": 3, "disagree": 0}, "mean_difference": -6.67, "mean_absolute_difference_as_percent_of_the_mean_size": 3.6, "mean_absolute_difference_in_changes_between_members_as_percent_of_their_mean_size": 4.4}, "HSE06 against r²SCAN": {"on_each_member's_sign": {"agree": 2, "disagree": 0}, "on_each_pair's_order": {"agree": 1, "disagree": 0}, "mean_difference": 3.0, "mean_absolute_difference_as_percent_of_the_mean_size": 1.9, "mean_absolute_difference_in_changes_between_members_as_percent_of_their_mean_size": 0.0}}}]}